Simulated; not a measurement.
{"formula": "In3VO7", "space_group": "Cmcm", "property": "phonon spectrum", "method": {"name": "harmonic phonons by finite displacements in r²SCAN", "program": "Our DFT code for the forces and phonopy 4.13 for the interpolation, with our own scripts for the force constants and sums", "known_error": "In our tests of r²SCAN, 11 of 136 crystals with a measured structure had an imaginary mode, and in 7 crystals whose lowest mode was at 20i to 73i cm⁻¹, VASP's lay within 9 cm⁻¹ of it."}, "notes": ["The force constants are from frozen waves at 6 distinct wavevectors, on a superlattice that is at least 12 Å across.", "The LO–TO splitting is from Born charges and ε∞ found by perturbation theory in our DFT code with r²SCAN.", "The zone's boundary is listed only where a wave doubles the cell.", "The dispersion's lines are in the reciprocal axes of the conventional cell, and run from Γ up to the wave that doubles the primitive cell. A point with * is interpolated, which is least sure for the lowest branches, and can make a real mode imaginary. At ζ = 0 the longitudinal modes have their shift for that direction.", "A negative frequency is an imaginary one.", "Wavevectors q are in the reciprocal axes of the conventional cell.", "The remaining notes are on the crystal's structure and ground state.", "The gap in r²SCAN is typically 20 to 30% too narrow, by our tests."], "caution": "Some of these results are doubtful; see the notes after them.", "structure": {"cell": {"a": 10.263, "b": 7.384, "c": 6.953}, "sites": [["In", "4c", 0, 0.4403, 0.25], ["In", "8d", 0.25, 0.25, 0], ["V", "4c", 0, 0.9779, 0.25], ["O", "4a", 0, 0, 0], ["O", "8e", 0.3652, 0, 0], ["O", "8g", 0.1268, 0.1952, 0.25], ["O", "8g", 0.1326, 0.8257, 0.25]], "relaxed_in": "r²SCAN", "starting_structure": "a calculated one from the Alexandria database"}, "values": {"has_imaginary_modes": true, "most_imaginary_frequency_cm-1": -273, "most_imaginary_at": "q = (1, 0, 0)", "highest_frequency_cm-1": 1025, "optical_frequencies_at_gamma_cm-1": [-269, 62, 74, 91, 106, 107, 112, 112, 126, 127, 135, 146, 148, 151, 154, 187, 189, 208, 210, 214, 217, 221, 223, 225, 241, 275, 285, 314, 316, 320, 327, 332, 352, 358, 360, 365, 385, 387, 401, 407, 412, 419, 422, 431, 446, 448, 467, 482, 485, 493, 498, 515, 517, 531, 532, 541, 636, 647, 682, 682, 710, 782, 1025], "frequencies_at_zone_boundary_cm-1": {"q = (1, 0, 0)": [-273, 28, 82, 87, 104, 104, 106, 113, 117, 121, 122, 137, 140, 140, 158, 160, 166, 175, 188, 188, 194, 200, 201, 203, 222, 234, 234, 240, 262, 268, 273, 298, 311, 331, 337, 348, 353, 356, 362, 383, 387, 409, 415, 418, 432, 444, 449, 453, 469, 475, 476, 494, 513, 518, 519, 530, 532, 564, 585, 631, 640, 700, 734, 782, 788, 1020], "q = (1/2, 1/2, 0)": [-268, 68, 71, 78, 88, 93, 95, 109, 110, 114, 126, 126, 132, 134, 136, 153, 158, 164, 166, 192, 199, 205, 216, 222, 229, 235, 241, 262, 264, 273, 279, 292, 311, 329, 339, 354, 360, 368, 374, 386, 393, 400, 404, 433, 433, 435, 451, 454, 456, 462, 481, 499, 508, 515, 523, 528, 534, 550, 558, 633, 644, 683, 717, 773, 785, 1022], "q = (0, 0, 1/2)": [45, 45, 54, 54, 93, 93, 106, 106, 120, 120, 131, 131, 137, 137, 144, 144, 171, 171, 176, 176, 189, 189, 216, 216, 218, 218, 252, 252, 314, 314, 325, 325, 353, 353, 360, 360, 363, 363, 378, 378, 390, 390, 400, 400, 447, 447, 448, 448, 482, 482, 483, 483, 511, 511, 512, 512, 530, 530, 569, 569, 697, 697, 710, 710, 984, 984], "q = (1/2, 1/2, 1/2)": [71, 71, 81, 81, 95, 95, 113, 113, 123, 123, 124, 124, 139, 139, 157, 157, 171, 171, 188, 188, 199, 199, 218, 218, 224, 224, 263, 263, 300, 300, 322, 322, 332, 332, 358, 358, 365, 365, 378, 378, 391, 391, 405, 405, 421, 421, 458, 458, 477, 477, 491, 491, 506, 506, 522, 522, 530, 530, 565, 565, 697, 697, 728, 728, 965, 965], "q = (1, 0, 1/2)": [75, 75, 97, 97, 98, 98, 103, 103, 125, 125, 128, 128, 152, 152, 160, 160, 183, 183, 205, 205, 205, 205, 219, 219, 220, 220, 244, 244, 283, 283, 336, 336, 336, 336, 351, 351, 362, 362, 370, 370, 383, 383, 404, 404, 442, 442, 448, 448, 474, 474, 492, 492, 506, 506, 519, 519, 548, 548, 558, 558, 708, 708, 736, 736, 959, 959]}, "dispersion_cm-1": {"(ζ, 0, 0)": {"ζ = 0": [-269, 0, 0, 0, 62, 74, 97, 106, 107, 112, 112, 126, 128, 135, 146, 151, 154, 187, 189, 196, 210, 214, 217, 221, 223, 225, 227, 241, 275, 285, 314, 316, 322, 327, 352, 358, 360, 365, 369, 385, 401, 407, 412, 419, 422, 431, 446, 448, 453, 467, 485, 493, 498, 515, 517, 531, 532, 541, 542, 636, 647, 682, 710, 782, 785, 1025], "ζ = 1/2*": [-271, 36, 57, 76, 93, 101, 102, 110, 114, 114, 118, 133, 144, 144, 145, 149, 155, 174, 180, 181, 201, 203, 217, 221, 227, 229, 237, 247, 255, 275, 303, 308, 319, 329, 334, 346, 359, 365, 372, 378, 380, 416, 426, 427, 438, 439, 443, 443, 448, 464, 480, 502, 504, 509, 517, 522, 537, 555, 568, 633, 643, 691, 722, 782, 788, 1022], "ζ = 1": [-273, 28, 82, 87, 104, 104, 106, 113, 117, 121, 122, 137, 140, 140, 158, 160, 166, 175, 188, 188, 194, 200, 201, 203, 222, 234, 234, 240, 262, 268, 273, 298, 311, 331, 337, 348, 353, 356, 362, 383, 387, 409, 415, 418, 432, 444, 449, 453, 469, 475, 476, 494, 513, 518, 519, 530, 532, 564, 585, 631, 640, 700, 734, 782, 788, 1020]}, "(0, ζ, 0)": {"ζ = 0": [-269, 0, 0, 0, 62, 74, 91, 107, 108, 112, 112, 126, 127, 146, 148, 149, 151, 187, 189, 195, 208, 210, 214, 217, 223, 223, 237, 241, 275, 285, 314, 316, 320, 327, 332, 352, 360, 365, 385, 387, 401, 407, 411, 412, 419, 422, 446, 448, 467, 482, 482, 485, 493, 498, 517, 531, 532, 541, 573, 636, 647, 682, 710, 750, 782, 1025], "ζ = 1/2*": [-268, 38, 77, 78, 90, 92, 101, 104, 104, 113, 117, 132, 133, 134, 150, 158, 168, 170, 174, 184, 197, 201, 201, 212, 231, 234, 244, 263, 269, 272, 276, 295, 311, 328, 334, 353, 360, 369, 369, 374, 397, 402, 418, 435, 438, 443, 449, 449, 453, 464, 472, 493, 503, 517, 521, 533, 538, 544, 572, 633, 644, 687, 740, 743, 783, 1022], "ζ = 1": [-273, 28, 82, 87, 104, 104, 106, 113, 117, 121, 122, 137, 140, 140, 158, 160, 166, 175, 188, 188, 194, 200, 201, 203, 222, 234, 234, 240, 262, 268, 273, 298, 311, 331, 337, 348, 353, 356, 362, 383, 387, 409, 415, 418, 432, 444, 449, 453, 469, 475, 476, 494, 513, 518, 519, 530, 532, 564, 585, 631, 640, 700, 734, 782, 788, 1020]}, "(0, 0, ζ)": {"ζ = 0": [0, 0, 0, 62, 74, 91, 97, 106, 112, 112, 124, 126, 127, 135, 146, 148, 154, 156, 187, 189, 208, 210, 214, 217, 221, 223, 225, 241, 275, 314, 316, 320, 327, 332, 350, 358, 360, 365, 385, 387, 401, 407, 412, 419, 422, 431, 446, 448, 467, 482, 485, 493, 498, 515, 517, 528, 532, 541, 542, 647, 682, 682, 710, 782, 869, 1025], "ζ = 1/4*": [39, 40, 58, 59, 81, 91, 100, 105, 116, 122, 122, 133, 133, 133, 138, 156, 160, 175, 190, 199, 200, 200, 207, 214, 220, 230, 233, 236, 271, 313, 313, 323, 324, 349, 358, 360, 364, 367, 378, 382, 386, 406, 407, 418, 426, 447, 450, 461, 472, 481, 483, 486, 500, 514, 514, 526, 528, 537, 547, 617, 687, 689, 706, 748, 920, 1017], "ζ = 1/2": [45, 45, 54, 54, 93, 93, 106, 106, 120, 120, 131, 131, 137, 137, 144, 144, 171, 171, 176, 176, 189, 189, 216, 216, 218, 218, 252, 252, 314, 314, 325, 325, 353, 353, 360, 360, 363, 363, 378, 378, 390, 390, 400, 400, 447, 447, 448, 448, 482, 482, 483, 483, 511, 511, 512, 512, 530, 530, 569, 569, 697, 697, 710, 710, 984, 984]}}, "density_of_states": {"bin_width_cm-1": 100, "percent_of_modes": [9, 22, 15, 18, 15, 11, 3, 4, 1, 1, 1], "percent_imaginary": 0.6}, "mean_frequency_cm-1": null, "zero_point_energy_meV_per_atom": null, "vibrational_entropy_J_per_K_mol_atoms": null, "isochoric_heat_capacity_J_per_K_mol_atoms": null}, "ground_state": {"method": "r²SCAN", "program": "our DFT code", "energy_above_hull_meV_per_atom": 66, "magnetic_order": "none"}, "notes_on_the_results": {"notes": ["There are imaginary modes at 3 of the 6 wavevectors that were calculated. The lowest calculated mode is 273i cm⁻¹ at the zone-boundary point q = (1, 0, 0). It has 82% of its kinetic energy on V and 18% on O, and moves the atoms mostly along c. V moves furthest. So the crystal would distort at 0 K.", "The optical frequencies at Γ are without the shift of the longitudinal modes, which takes none above the highest.", "The sums over the modes don't count as values, since they need every mode to be real. With every imaginary mode, which is 0.6% of all, taken as a real one of the same size, the sums over the zone give a mean frequency of 343 cm⁻¹, a zero-point energy of 63.7 meV per atom, and at 298 K an entropy of 20.8 and a heat capacity of 19.4 J/(K·mol of atoms)."]}, "run_times": {"this_property": ["Our DFT code, r²SCAN single point, 33 runs: from 48 s (22 atoms, 128 k-points) to 4.0 min (44 atoms, 64 k-points) on 4 vCPUs, summing to 75 min.", "Our DFT code, r²SCAN single point, 55 runs: from 13 s (22 atoms, 128 k-points) to 2.5 min (44 atoms, 64 k-points) on 16 vCPUs, summing to 39 min.", "Our DFT code, r²SCAN single point, 7 runs (44 atoms, 64 k-points): 4 s each on one H100 GPU, summing to 27 s.", "Our DFT code, r²SCAN DFPT permittivity and Born charges with their ground state (22 atoms, 60 k-points, further k-points of its own for the field's response): 4 s on one H100 GPU.", "phonopy, phonon spectrum and thermal properties from given force constants (22 atoms): 12 s on 4 vCPUs (Intel Xeon).", "phonopy, phonon density of states from given force constants (22 atoms): 3 s on 4 vCPUs (Intel Xeon).", "phonopy, phonon dispersion from given force constants (22 atoms): 2 s on 4 vCPUs (AMD EPYC).", "Together these used 15 vCPU-hours and 31 s of an H100."]}}